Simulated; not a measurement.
{"formula": "CoGa4Al", "space_group": "I4/mcm", "property": "relaxed structure and formation energy", "method": {"name": "r²SCAN", "program": "dft", "known_error": "On alloys and other crystals with few anions or none in our tests, it missed measured formation enthalpies by 0.05 eV per atom and volumes by 1.5% on average. Its competing phases and elements may have used one too. Put on one zero, their energies agreed within 0.13 meV per atom in nine of ten, but about one magnetic run in fifty ended in another state."}, "notes": ["A learned potential took the relaxation's first steps, and DFT finished it. No distortion of lower symmetry was looked for, except any that an order of spins or orbitals brings, so the crystal may be unstable against one.", "The hull is built from a list of measured and predicted phases of these elements, in the same method. Most of those were relaxed by a learned potential and then loosely by DFT, which in a few left the potential's cell as it was.", "In our tests the cohesive energies of 22 transition metals missed by 0.4 eV per atom on average, and a compound carries its elements' errors in proportion.", "The states at the Fermi level are averaged over about 0.1 eV.", "The formation energy is relative to ferromagnetic fcc Co (lower in r²SCAN than its usual form), α-Ga and fcc Al.", "Our list of phases has no other structure of this formula, so none was compared.", "r²SCAN puts the magnetic metals Cr, Fe and Co too low in energy beside many of their compounds, so one that has been made can seem unstable, most of all where that element is among its competing phases. In our tests, the formation energies of CoSb, Co₂P, Zr₂Co, HfCo₂, FeGe, FeSi and Cr₃Si lay about 0.1 to 0.2 eV per atom above measured ones, but those of Pt's alloys with Cr or Fe (CrPt₃, FePt, FePt₃ and Fe₃Pt) lay about as far below."], "structure": {"cell": {"a": 6.283, "c": 9.33}, "sites": [["Co", "4a", 0, 0, 0.25], ["Ga", "16l", 0.1554, 0.6554, 0.1441], ["Al", "4c", 0, 0, 0]], "relaxed_in": "r²SCAN", "before_relaxation": {"source": "a calculated one from the Alexandria database", "space_group": "I4/mcm", "cell": {"a": 6.311, "c": 9.561}, "sites": [["Co", "4a", 0, 0, 0.25], ["Ga", "16l", 0.1551, 0.6551, 0.1429], ["Al", "4c", 0, 0, 0]]}}, "values": {"formation_energy_eV_per_atom": -0.144, "energy_above_hull_meV_per_atom": 36, "cohesive_energy_eV_per_atom": 3.42, "band_gap_eV": 0.0, "states_at_fermi_level_per_eV_per_atom": 0.38, "unenhanced_sommerfeld_coefficient_mJ_per_K2_per_mol_of_atoms": 0.9, "density_g_per_cm3": 6.58, "volume_Å3_per_atom": 15.34, "magnetic_order": "none", "dimensions_of_bonding": 3, "is_polar": false, "nearest_neighbours_Å": {"Co–Al": 2.33, "Co–Ga": 2.57}, "neighbours": {"Co": "2 Al at 2.33 Å (180° apart) and 8 Ga at 2.57 Å", "Ga": "2 Co at 2.57 Å, 5 Ga at 2.59 to 2.78 Å and 2 Al at 2.73 Å", "Al": "2 Co at 2.33 Å (180° apart) and 8 Ga at 2.73 Å"}, "lowest_mixture_of_other_formulas": [{"formula": "Ga", "share_of_atoms": 0.667}, {"formula": "CoAl", "space_group": "Pm-3m", "share_of_atoms": 0.333, "formation_energy_eV_per_atom": -0.537, "structure_is_from": "the Materials Project"}], "energy_above_that_mixture_meV_per_atom": 36}, "notes_on_the_results": {"notes": ["The relaxed crystal is itself among the listed phases, one from Alexandria.", "No lower state came from starting with parallel or opposed spins."]}, "run_times": {"relaxation_and_ground_state": ["The learned potential PET-OMat, first guess at the structure, which DFT may not use (12 atoms): 10 s on 4 vCPUs (AMD EPYC).", "r²SCAN single point, 8 runs (12 atoms): from 8 s (200 k-points, light settings) to 22 s (200 k-points, spin-polarised, light settings) on 4 vCPUs (AMD EPYC), summing to 1.8 min.", "r²SCAN single point, 4 runs (24 atoms, spin-polarised, light settings): from 10 s (100 k-points) to 17 s (108 k-points) on 16 vCPUs (AMD EPYC), summing to 54 s.", "r²SCAN relaxation, 2 runs (12 atoms): 12 s (200 k-points, 6 steps) and 15 s (8×8×8 k-mesh, 5 steps) on 16 vCPUs (AMD EPYC).", "r²SCAN single point with band energies (12 atoms, 245 k-points, bands at 114 k-points): 11 s on 16 vCPUs (AMD EPYC).", "Together these used 32 vCPU-minutes."]}}